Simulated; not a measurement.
{"formula": "Tl3InV2F9", "space_group": "C2/m", "property": "magnetic ground state among collinear orders", "method": {"name": "r²SCAN+U (U = 1 eV on V)", "program": "dft", "known_error": "On oxides and halides with a U in our tests, it told rightly whether a magnet has a net moment or is an antiferromagnet in 158 of 184, missed measured ordered moments by 0.3 μB on average, and gave an order to 10 of 11 that really have none. Its competing phases and elements may have used any of our builds. Put on one zero, their energies agreed within 0.13 meV per atom in nine of ten, but about one magnetic run in fifty ended in another state."}, "notes": ["The moments are spins alone, and a site's is that within a sphere whose radius is about 0.4 of its atom's shortest bond.", "The values with spin–orbit coupling rest on a further run, with no atom moved and the spins started along c. All the others leave it out.", "With a U, an order of the d orbitals can distort a crystal far more than it really does."], "caution": "Some of these results are doubtful; see the notes after them.", "values": {"magnetic_order": "antiferromagnetic", "kind_of_order_is_decided_in_this_method": true, "net_moment_μB_per_formula_unit": 0.0, "site_moments_μB": {"V": [1.86, -1.86]}, "with_spin_orbit": {"sizes_of_spin_moments_μB": {"V": 1.86}}, "without_it_on_the_same_k_points": {"sizes_of_spin_moments_μB": {"V": 1.86}}, "list_of_orders": [{"order": "spins opposed in none of the V–V pairs at 4.13 Å, all at 6.78 Å and none at 7.27 Å", "energy_meV_per_magnetic_atom": -0.1}, {"order": "parallel spins", "energy_meV_per_magnetic_atom": 0}, {"order": "the ground state's order (spins opposed in 1/3 of the V–V pairs at 4.13 Å, 2/3 at 6.78 Å and all at 7.27 Å)", "energy_meV_per_magnetic_atom": 0.4}, {"order": "spins opposed in 1/3 of the V–V pairs at 4.13 Å, 1/3 at 6.78 Å and all at 7.27 Å", "energy_meV_per_magnetic_atom": 1.0}, {"order": "spins opposed in all of the V–V pairs at 4.13 Å, none at 6.78 Å and all at 7.27 Å", "energy_meV_per_magnetic_atom": 47}]}, "structure": {"cell": {"a": 10.489, "b": 5.921, "c": 8.064, "beta": 90.25}, "sites": [["Tl", "2a", 0, 0, 0], ["Tl", "4i", 0.3326, 0, 0.3241], ["In", "2c", 0, 0, 0.5], ["V", "4i", 0.3307, 0, 0.86], ["F", "2b", 0, 0.5, 0], ["F", "4e", 0.25, 0.25, 0], ["F", "4i", 0.1733, 0, 0.7219], ["F", "8j", 0.0974, 0.2649, 0.2805]], "relaxed_in": "r²SCAN+U (U = 1 eV on V)", "starting_structure": "a calculated one from the Alexandria database"}, "ground_state": {"method": "r²SCAN+U", "program": "dft", "energy_above_hull_meV_per_atom": 64}, "notes_on_the_results": {"notes": ["By their coarse meshes of k-points, the list's energies can be several meV off.", "The crystal's relaxation began in space group P-3m1 with 15 atoms in the primitive cell, and didn't keep that symmetry.", "Spins are parallel out to 4.09 Å, and opposed in all of the V–V pairs at 4.20 Å and in none at 5.92 Å. The pairs that F bridges at over 140° are V–F–V at 4.09 Å (180°), all parallel; and V–F–V at 4.20 Å (180°), all opposed.", "This is the lowest state found from ten collinear starts. The list's distances and energies, per V, are from rougher runs with fewer k-points, on the structure to which parallel spins first relaxed. With the two compared states relaxed and with the full k-points, this state lies 4.4 meV per V below parallel spins. The order that is lowest in the list has no final run to set against this one, so the pattern of the opposed spins is in doubt. The list leaves out further states, from +2.8 up.", "Parallel spins gain 6.7 meV per V by a distortion that changes the crystal's symmetry, to which an opposed order led, and the comparison allows for that.", "The electrons with a U may settle in several states, and this is the lowest that a search found in this cell. The orbitals with a U have less symmetry than the starting structure, and the atoms were free to follow.", "The ground state's Fermi level lies about 0.3 eV above a gap of about 0.4 eV, with 2 electrons between them for every 30 atoms, and about 0.2 eV below a gap of about 0.8 eV, with 2 holes between them for every 30 atoms.", "The crystal comes out as a metal with its U, which suits insulators: a U favours moments, and an order of charges or orbitals that would open a gap can be missed."]}}